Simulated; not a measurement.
{"formula": "Ba2PdPtGa6", "space_group": "R-3m", "property": "relaxed structure and formation energy", "method": {"name": "r²SCAN", "program": "dft", "known_error": "On alloys and other crystals with few anions or none in our tests, it missed measured formation enthalpies by 0.05 eV per atom and volumes by 1.5% on average. Its competing phases and elements may have used any of our builds. Put on one zero, their energies agreed within 0.13 meV per atom in nine of ten, but about one magnetic run in fifty ended in another state."}, "notes": ["A learned potential took the relaxation's first steps, and DFT finished it. No distortion of lower symmetry was looked for, except any that an order of spins or orbitals brings, so the crystal may be unstable against one.", "The values with spin–orbit coupling rest on a further run, with no atom moved. All the others leave it out.", "The hull is built from a list of measured and predicted phases of these elements, in the same method. Most of those were relaxed by a learned potential and then loosely by DFT, which in a few left the potential's cell as it was.", "In our tests the cohesive energies of 22 transition metals missed by 0.4 eV per atom on average, and a compound carries its elements' errors in proportion.", "The states at the Fermi level are averaged over about 0.1 eV.", "The formation energy is relative to bcc Ba, fcc Pd (ferromagnetic in r²SCAN, unlike the real metal; the moments lower that metal by about 10 meV per Pd atom), fcc Pt and α-Ga.", "Our list of phases has no other structure of this formula, so none was compared."], "values": {"formation_energy_eV_per_atom": -0.62, "energy_above_hull_meV_per_atom": 49, "cohesive_energy_eV_per_atom": 3.71, "band_gap_eV": 0.0, "states_at_fermi_level_per_eV_per_atom": 0.22, "unenhanced_sommerfeld_coefficient_mJ_per_K2_per_mol_of_atoms": 0.53, "density_g_per_cm3": 7.37, "volume_Å3_per_atom": 22.41, "magnetic_order": "none", "formation_energy_with_spin_orbit_eV_per_atom": -0.616, "band_gap_with_spin_orbit_eV": 0.0, "states_at_fermi_level_with_spin_orbit_per_eV_per_atom": 0.22, "dimensions_of_bonding": 3, "is_polar": false, "nearest_neighbours_Å": {"Pd–Ga": 2.46, "Pt–Ga": 2.58, "Ba–Ga": 3.54}, "neighbours": {"Ba": "12 Ga (3 at 3.54, 3 at 3.59 and 6 at 3.60 Å), 1 Pd at 3.67 Å, 3 Pt at 3.86 Å and 3 Ba at 4.04 Å", "Pd": "6 Ga at 2.46 Å and 2 Ba at 3.67 Å", "Pt": "6 Ga at 2.58 Å and 6 Ba at 3.86 Å [icosahedron]", "Ga": "1 Pd at 2.46 Å, 1 Pt at 2.58 Å, 4 Ga (2 at 2.61 and 2 at 2.91 Å) and 4 Ba (1 at 3.54, 1 at 3.59 and 2 at 3.60 Å)"}, "lowest_mixture_of_other_formulas": [{"formula": "BaGa4", "space_group": "I4/mmm", "share_of_atoms": 0.5, "formation_energy_eV_per_atom": -0.509, "structure_is_from": "the Materials Project"}, {"formula": "BaPd2Ga2", "space_group": "P2_1/c", "share_of_atoms": 0.25, "formation_energy_eV_per_atom": -0.739, "structure_is_by_analogy": true}, {"formula": "BaPt2Ga2", "space_group": "P2_1/c", "share_of_atoms": 0.25, "formation_energy_eV_per_atom": -0.92, "structure_is_from": "the Materials Project"}], "energy_above_that_mixture_meV_per_atom": 49}, "structure": {"cell": {"a": 6.583, "c": 17.913}, "sites": [["Ba", "6c", 0, 0, 0.2046], ["Pd", "3a", 0, 0, 0], ["Pt", "3b", 0, 0, 0.5], ["Ga", "18h", 0.1323, 0.8677, 0.6165]], "relaxed_in": "r²SCAN", "before_relaxation": {"source": "a calculated one from the Alexandria database", "space_group": "R-3m", "cell": {"a": 6.664, "c": 18.094}, "sites": [["Ba", "6c", 0, 0, 0.2057], ["Pd", "3a", 0, 0, 0], ["Pt", "3b", 0, 0, 0.5], ["Ga", "18h", 0.1332, 0.8668, 0.6157]]}}, "notes_on_the_results": {"notes": ["No moments survive from a start with parallel spins.", "Its electrons could fill whole bands, but these overlap the next by at least 0.80 eV."]}, "run_times": {"relaxation_and_ground_state": ["The learned potential PET-MAD, first guess at the structure, which DFT may not use (10 atoms): 13 s on 4 vCPUs (AMD EPYC).", "r²SCAN single point, 4 runs (10 atoms): from 7 s (50 k-points, spin-polarised) to 20 s (432 k-points) on 4 vCPUs, summing to 50 s.", "r²SCAN relaxation (10 atoms, 6×6×6 k-mesh, 6 steps): 11 s on 16 vCPUs (AMD EPYC).", "r²SCAN single point with band energies, 2 runs (10 atoms, 6×6×6 k-mesh): 11 s (bands at 111 k-points) and 15 s (bands at 366 k-points) on 16 vCPUs (AMD EPYC).", "r²SCAN single point with band energies, 2 runs (10 atoms, 6×6×6 k-mesh): 17 s (bands at 14 k-points) and 18 s (bands at 11 k-points) on 4 vCPUs (Intel Xeon).", "r²SCAN single point with density of states (10 atoms, 108 k-points, 864-point k-mesh for the density of states): 10 s on 16 vCPUs (AMD EPYC).", "r²SCAN+SOC single point with density of states (10 atoms, 108 k-points, 864-point k-mesh for the density of states): 22 s on 16 vCPUs (AMD EPYC).", "Together these used 25 vCPU-minutes."]}}